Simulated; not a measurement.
{"formula": "CsBO2", "space_group": "R-3c", "property": "relaxed structure and formation energy", "method": {"name": "r²SCAN", "program": "dft", "known_error": "On oxides and halides in our tests, it missed measured formation enthalpies by 0.07 eV per atom and volumes by 1% on average. Its competing phases and elements may have used any of our builds. Put on one zero, their energies agreed within 0.13 meV per atom in nine of ten, but about one magnetic run in fifty ended in another state."}, "notes": ["A learned potential took the relaxation's first steps, and DFT finished it. No distortion of lower symmetry was looked for, except any that an order of spins or orbitals brings, so the crystal may be unstable against one.", "The hull is built from a list of measured and predicted phases of these elements, in the same method. Most of those were relaxed by a learned potential and then loosely by DFT, which in a few left the potential's cell as it was.", "A label such as O1 counts that element's sites, in the structure's order.", "The formation energy is relative to bcc Cs, α-rhombohedral B and O₂ molecules.", "Our list of phases has no other structure of this formula, so none was compared.", "The gap in r²SCAN is typically 20 to 30% too narrow, by our tests."], "values": {"formation_energy_eV_per_atom": -2.429, "energy_above_hull_meV_per_atom": 0, "cohesive_energy_eV_per_atom": 5.57, "band_gap_eV": 4.39, "gap_is_direct": false, "least_direct_gap_eV": 4.4, "density_g_per_cm3": 3.86, "volume_Å3_per_atom": 18.89, "magnetic_order": "none", "dimensions_of_bonding": 3, "is_polar": false, "nearest_neighbours_Å": {"B–O": 1.32, "Cs–O": 3.03}, "neighbours": {"Cs": "7 O at 3.03 to 3.28 Å", "B": "3 O (1 at 1.32 and 2 at 1.41 Å)", "O1": "1 B at 1.32 Å and 5 Cs (2 at 3.03, 2 at 3.25 and 1 at 3.28 Å)", "O2": "2 B at 1.41 Å (125° apart) and 2 Cs at 3.09 Å"}, "shortest_distances_of_other_pairs_Å": {"Cs–B": 3.41, "Cs–Cs": 3.78}, "lowest_mixture_of_other_formulas": [{"formula": "Cs2B4O7", "space_group": "P-1", "share_of_atoms": 0.542, "formation_energy_eV_per_atom": -2.551, "structure_is_by_analogy": true}, {"formula": "Cs4B2O5", "space_group": "C2/c", "share_of_atoms": 0.458, "formation_energy_eV_per_atom": -2.167, "structure_is_by_analogy": true}], "energy_above_that_mixture_meV_per_atom": -54}, "measured": ["Measured at an unlisted temperature: a = 13.637 Å and c = 8.365 Å (Schläger and Hoppe, Zeitschrift für anorganische und allgemeine Chemie, 1994; COD 1511080). The relaxed volume is 1.0% larger. In the measured cell, the relaxed fractional coordinates put every atom within 0.02 Å of its measured place.", "Measured on CsBO2 (cubic): density 3.7 g/cm³ (approximate).", "Measured: formation enthalpy -976.8 kJ/mol (298.15 K, solution calorimetry).", "Measured: formation enthalpy -966 kJ/mol, or -2.5 eV/atom (single crystal, effusion mass spectrometry).", "Measured: formation enthalpy -972 kJ/mol (298 K).", "Measured: volume 18.71 Å³/atom (diffraction)."], "structure": {"cell": {"a": 13.704, "c": 8.364}, "sites": [["Cs", "18e", 0.4407, 0, 0.25], ["B", "18e", 0.1056, 0, 0.25], ["O", "18e", 0.2017, 0, 0.25], ["O", "18e", 0.8992, 0, 0.25]], "relaxed_in": "r²SCAN", "before_relaxation": {"source": "a measured one from the Crystallography Open Database", "space_group": "R-3c", "cell": {"a": 13.637, "c": 8.365}, "sites": [["Cs", "18e", 0.44, 0, 0.25], ["B", "18e", 0.1064, 0, 0.25], ["O", "18e", 0.2016, 0, 0.25], ["O", "18e", 0.899, 0, 0.25]]}}, "notes_on_the_results": {"notes": ["Through its 3 O, B shares corners with 2 B (B–O–B 125°). That count leaves out Cs.", "The relaxed crystal is itself among the listed phases, one from the Materials Project, and the Materials Project or the COD lists a sample in its space group.", "No moments survive from a start with parallel spins.", "The band gap is indirect, from the zone-boundary point k = (0, 1, 0.5) to Γ. The least direct gap lies at Γ. Here k is in the reciprocal axes of the conventional cell."]}, "run_times": {"relaxation_and_ground_state": ["r²SCAN single point (24 atoms, 3×3×3 k-mesh, spin-polarised): 19 s on 4 vCPUs (AMD EPYC).", "r²SCAN single point (24 atoms, 5×5×5 k-mesh): 4 s on 16 vCPUs (AMD EPYC).", "r²SCAN relaxation (24 atoms, 3×3×3 k-mesh, 4 steps): 8 s on 16 vCPUs (AMD EPYC).", "r²SCAN single point with band energies, 3 runs (24 atoms, 3×3×3 k-mesh): from 8 s (bands at 37 k-points) to 8 s (bands at 18 k-points) on 16 vCPUs (AMD EPYC), summing to 24 s.", "Together these used 11 vCPU-minutes."]}}